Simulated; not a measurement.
{"formula": "VPd2Pt", "space_group": "P4/mmm", "property": "magnetic ground state among collinear orders", "method": {"name": "r²SCAN", "program": "dft", "known_error": "On metals of V to Ni other than oxides and halides in our tests, it told rightly whether a magnet has a net moment or is an antiferromagnet in 82 of 96, made strong magnets' net moments 14% too large on average, and gave moments to 13 of 22 that have no magnetic order. Its competing phases and elements may have used any of our builds. Put on one zero, their energies agreed within 0.13 meV per atom in nine of ten, but about one magnetic run in fifty ended in another state."}, "notes": ["The moments are spins alone, and a site's is that within a sphere whose radius is about 0.4 of its atom's shortest bond.", "The values with spin–orbit coupling rest on a further run, with no atom moved and the spins started along c. All the others leave it out.", "Plain r²SCAN's moments in the antiferromagnetic metals that we tested were about right where the measured ones are large, but 1 to 2 μB too high where those are about 2 μB or less. Plain r²SCAN also gives moments, small or large, to many metals that have no magnetic order."], "caution": "Some of these results are doubtful; see the notes after them.", "values": {"magnetic_order": "antiferromagnetic", "kind_of_order_is_decided_in_this_method": true, "net_moment_μB_per_formula_unit": 0.0, "site_moments_μB": {"V": [1.83, -1.83]}, "with_spin_orbit": {"sizes_of_spin_moments_μB": {"V": 1.78}}, "without_it_on_the_same_k_points": {"sizes_of_spin_moments_μB": {"V": 1.78}}, "list_of_orders": [{"order": "the ground state's order (spins opposed in all of the V–V pairs at 3.86 Å and all at 3.93 Å)", "energy_meV_per_magnetic_atom": -7.6}, {"order": "parallel spins", "energy_meV_per_magnetic_atom": 0}, {"order": "spins opposed in none of the V–V pairs at 3.86 Å and all at 3.93 Å", "energy_meV_per_magnetic_atom": 3.2}, {"order": "spins opposed in all of the V–V pairs at 3.86 Å and half at 3.93 Å", "energy_meV_per_magnetic_atom": 18.0}]}, "structure": {"cell": {"a": 3.867, "c": 3.921}, "sites": [["V", "1a", 0, 0, 0], ["Pd", "2e", 0, 0.5, 0.5], ["Pt", "1c", 0.5, 0.5, 0]], "relaxed_in": "r²SCAN", "starting_structure": "a calculated one from the Alexandria database"}, "ground_state": {"method": "r²SCAN", "program": "dft", "energy_above_hull_meV_per_atom": 21}, "notes_on_the_results": {"notes": ["By their coarse meshes of k-points, the list's energies can be several meV off.", "Spins are opposed in all of the V–V pairs at 3.87 Å and in all at 3.92 Å. The spins form alternating (111) layers, 2.2 Å apart.", "This is the lowest state found from eight collinear starts. The list's distances and energies, per V, are from rougher runs with fewer k-points, on the structure relaxed from parallel spins. With the two compared states relaxed and with the full k-points, this state lies 8.8 meV per V below parallel spins. The list leaves out further states, from +33 up."]}}